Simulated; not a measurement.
{"formula": "PdCu4Au", "space_group": "F-43m", "property": "Bader charges", "method": {"name": "r²SCAN, with Bader's analysis of the density", "program": "our DFT code", "known_error": "In our tests on over 100 crystals, our DFT code's and VASP's mean charges of an element differed by 0.01 e in the median, and by about 0.3 e at most, in perchlorates, where our DFT code's match a calculation with all the electrons."}, "notes": ["A Bader charge is not an oxidation state: in a salt it's usually smaller, and in an alloy it also counts how the atoms share the space.", "Our own script averages the atoms' charges, and gives any maximum of the density on a bond between two like atoms of a non-metal or metalloid to those atoms.", "Electrons between the atoms, as in an electride, count as an atom's unless the density has a maximum there.", "The values leave out spin–orbit coupling."], "values": {"mean_charges_e": {"Pd": -0.15, "Cu": 0.12, "Au": -0.33}, "mean_basin_volumes_Å3": {"Pd": 16.2, "Cu": 10.9, "Au": 18.4}}, "structure": {"cell": {"a": 6.788}, "sites": [["Pd", "4a", 0, 0, 0], ["Cu", "16e", 0.6252, 0.6252, 0.6252], ["Au", "4c", 0.25, 0.25, 0.25]], "relaxed_in": "r²SCAN", "starting_structure": "a calculated one from the Alexandria database"}, "ground_state": {"method": "r²SCAN", "program": "our DFT code", "energy_above_hull_meV_per_atom": 68, "magnetic_order": "none"}, "run_times": {"this_property": ["Our DFT code, r²SCAN single point with Bader charges (6 atoms, 11×11×11 k-mesh): 18 s on 4 vCPUs (Intel Xeon)."]}}